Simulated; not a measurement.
{"formula": "HgGa4Sb4Te", "space_group": "R3m", "property": "point defect", "of": {"defect": "La on Hg's site"}, "method": {"name": "r²SCAN+rVV10 supercell at one k-point, searched from several starting structures in PBEsol, corrected for its size, and set against HSE06's band edges", "program": "VASP 6.6.1, with our DFT code for the band edges and the permittivity, and pydefect 0.10.1 for the correction"}, "notes": ["Charges from +1 to −1 were calculated, in a supercell of 70 atoms whose images lie 11.5 Å apart. There, at one mean-value k-point, away from Γ, VASP relaxed twelve defect structures with PBEsol, and then, with r²SCAN+rVV10, the best at each charge that the defect held. A relaxation stops, often at its first step in the second functional, once it is predicted to gain under 4 meV more in the first or 8 meV in the second, and that gain is counted. One that runs out of steps may have up to 50 meV left. The size correction (after Kumagai and Oba) uses a static permittivity of 15.3 to 15.4 by axis, from our DFT code's perturbation theory with r²SCAN. That functional gives this crystal a direct gap of only 0.22 eV, so the permittivity is a rough one, from a coarse k-mesh that avoids the points of high symmetry.", "The remaining notes are on the crystal's structure and ground state.", "Without spin–orbit coupling, a narrow gap in r²SCAN+rVV10 of a compound of Sb, Te, Hg or Tl can be too wide as well as too narrow.", "With spin–orbit coupling a gap in r²SCAN+rVV10 is usually too narrow, so it needn't be nearer the real one than the gap without."], "caution": "Some of these results are doubtful; see the notes after them.", "structure": {"cell": {"a": 4.352, "c": 54.059}, "sites": [["Hg", "3a", 0, 0, 0], ["Ga", "3a", 0, 0, 0.196], ["Ga", "3a", 0, 0, 0.3993], ["Ga", "3a", 0, 0, 0.594], ["Ga", "3a", 0, 0, 0.7976], ["Sb", "3a", 0, 0, 0.0502], ["Sb", "3a", 0, 0, 0.245], ["Sb", "3a", 0, 0, 0.4483], ["Sb", "3a", 0, 0, 0.8466], ["Te", "3a", 0, 0, 0.6425]], "relaxed_in": "r²SCAN+rVV10", "starting_structure": "a calculated one, made by putting other elements into a structure from the Materials Project or the Crystallography Open Database and relaxing it with the learned potential PET-OMat"}, "values": {"host_band_gap_eV": 0.57, "stable_charges": [1, 0], "transition_levels": [{"charges": "+1/0", "above_valence_band_eV": 0.57, "below_conduction_band_eV": 0.0, "kind": "shallow donor"}], "formation_energy_with_fermi_level_at_valence_band_top_eV": {"+1": 1.55, "0": 2.12, "-1": 3.15}, "formation_energy_with_fermi_level_in_mid_gap_eV": 1.84, "growth_for_these_energies": {"favours_the_defect": "most", "chemical_potentials_from_elements_at_0_K_eV": {"La": -4.1, "Hg": 0.0}, "in_equilibrium_with": ["the phases into which the crystal would decompose, in its place", "elemental Hg", "elemental Sb", "solid GaSb from the Materials Project", "solid GaTe from the Materials Project", "solid La₆Te₁₁ from our own calculations"]}}, "ground_state": {"method": "r²SCAN+rVV10", "program": "our DFT code", "energy_above_hull_meV_per_atom": 15, "magnetic_order": "none"}, "notes_on_the_results": {"notes": ["Aligned by the mean electrostatic potential, HSE06's valence-band top lies 0.16 eV below r²SCAN+rVV10's, and its conduction-band bottom 0.22 eV above r²SCAN+rVV10's, whose gap is 0.20 eV with the supercell's settings. Spin–orbit coupling is left out, and may narrow that gap by up to a few tenths of an eV. Unless it is said below, a deep level stays put while those edges move, so its depth changes by that edge's shift.", "The level (+1/0) is shallow: no deeper state of its electron was found by a search that began in PBEsol, and a hydrogen-like model with a calculated band mass of 0.054 free-electron masses binds it by under 0.01 eV. No negative state was found to be stable in the gap (though the crossing (+1/−1) lies only 0.22 eV inside the conduction band).", "At a charge of +1, it has 3 Te at 3.01 to 3.52 Å, 3 Sb at 3.13 to 3.62 Å, 1 Ga at 3.26 Å and 2 Hg at 3.28 Å, where Hg had 1 Sb at 2.71 Å and 3 Te at 2.83 Å (of which 1 Te is now 4.12 Å away), and lies 1.9 Å off the site.", "At a charge of −1 it or the atoms near it can rearrange, but the best such structure that was found misses being stable by 0.45 eV where it comes nearest: it has 3 Te at 3.05 to 3.63 Å, 3 Hg at 3.10 to 3.48 Å, 1 Sb at 3.16 Å and 1 Ga at 3.60 Å, where Hg had 1 Sb at 2.71 Å and 3 Te at 2.83 Å, and lies 1.4 Å off the site, and one Hg atom has moved 2.0 Å towards the defect's site.", "These energies put the crystal 15 meV per atom above its competing phases of other formulas, which is within the functional's error, so it is taken as level with them, which narrows the chemical potentials' range or fixes them.", "Where La has a partly filled d or f shell, its levels are less sure, since r²SCAN misplaces such a shell. At a charge of −1 the extra electrons spread widely from each of the search's usual starting structures that settled in PBEsol, whose conduction band lies too low. So four distorted starting structures were relaxed again at a k-point where that band lies 0.51 eV higher. The lowest structure that kept those electrons localised was relaxed in r²SCAN+rVV10 at the usual k-point, and kept them there too.", "With so narrow a gap in r²SCAN the bands are far from parabolic, so the band mass is rough, and so is a shallow level's depth. Only the nearest neighbours are listed, so longer bonds may be left out."], "on_the_method": {"known_error": "Twenty donors' levels were 0.15 eV from measured ones on average, but the seven deeper than 0.1 eV were 0.4 off and the worst 1.4; formation energies were 0.5 eV off for Schottky and Frenkel pairs, nearly all in halides, and a like calculation of neutral oxygen vacancies was 0.8 eV off."}}, "run_times": {"this_property": ["Our DFT code, r²SCAN single point, 2 runs (10 atoms): 8 s (49 k-points) and 14 s (169 k-points) on 4 vCPUs (AMD EPYC).", "Our DFT code, r²SCAN single point with band energies, 3 runs (10 atoms, 100 k-points): from 12 s (bands at 3 k-points) to 18 s (bands at 55 k-points) on 4 vCPUs (AMD EPYC), summing to 47 s.", "Our DFT code, HSE06 single point with band energies, 2 runs (10 atoms, 64 k-points, bands at 3 k-points): 2.3 to 2.4 min each on 16 vCPUs (AMD EPYC).", "Our DFT code, r²SCAN single point with band energies (10 atoms, 100 k-points, bands at 4 k-points): 12 s on 4 vCPUs (Intel Xeon 6975P-C).", "Our DFT code, r²SCAN DFPT permittivity and Born charges with their ground state (10 atoms, 25 k-points): 5.8 min on 4 vCPUs (AMD EPYC 9R45).", "Our DFT code, r²SCAN DFPT Γ-point phonons with their ground state (10 atoms, 25 k-points): 52 min on 4 vCPUs (Intel Xeon 6975P-C).", "pydefect, finite-size charge corrections, 11 runs: 2 s each on 4 vCPUs (Intel Xeon), summing to 22 s.", "Its runs, timed or not, include those on the perfect crystal, and any on an element, but not those behind its hull of competing phases."]}}